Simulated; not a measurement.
{"formula": "NiTiO3", "space_group": "R-3", "property": "an insulator's band gap by Slater's half-occupation idea, a semilocal stand-in for GW", "method": {"name": "the DFT-1/2 method, starting from the crystal as relaxed in r²SCAN+U (U = 2.4 eV on Ni and 1.4 eV on Ti)", "program": "VASP 6.6.1; Quantum ESPRESSO 7.5 for the free atoms' tabulated potentials", "run_in": "PBEsol-1/2", "in_general": "Ferreira, Marques and Teles's method (2008) adds to PBEsol the change in an atom's potential on losing half an electron, cut off to give the widest gap. It is self-consistent, without spin–orbit coupling. Quantum ESPRESSO's atomic code gives that change in the potential, and VASP the levels. Our own scripts trim the change, add it to the PAW data, choose the shells and radii, and find the band edges.", "caveats": ["Its base functional and its rule for d shells were kept here partly because the alternatives overshot measured gaps further, and this crystal may have been among those compared."]}, "caution": "Some of these results are doubtful; see the notes after them.", "structure": {"cell": {"a": 5.042, "c": 13.797}, "sites": [["Ni", "6c", 0, 0, 0.1496], ["Ti", "6c", 0, 0, 0.356], ["O", "18f", 0.0157, 0.7015, 0.2533]], "relaxed_in": "r²SCAN+U (U = 2.4 eV on Ni and 1.4 eV on Ti)", "starting_structure": "a measured one from the Crystallography Open Database"}, "values": {"band_gap_in_PBEsol-1/2_in_eV": 1.26, "excess_of_the_least_direct_gap_over_the_band_gap_in_PBEsol-1/2_in_eV": 0.11}, "notes_on_the_results": {"notes": ["Band gap in PBEsol-1/2, by VASP, on the structure and in the magnetic order that r²SCAN+U gave: 1.26 eV, indirect. The least direct gap is 1.37 eV. That is in the zone of the magnetic cell, which is twice as large as the crystal's primitive cell and folds its bands.", "In plain PBEsol, the valence top's projection on the atoms' orbitals is 86% Ni d and 12% O p. O 2p came to hold a quarter of it once another shell had been corrected. Half an electron was taken from each of Ni 3d and O 2p.", "The radii were scanned on a coarser k-mesh, where plain PBEsol gives a gap of 0.97 eV. With Ni 3d's potential cut off at 2.46 and 2.88 Å, the gap is 1.25 and 1.26 eV, against 1.03 without it, so 2.88 Å was taken, though that is the largest radius that was tried. With O 2p's potential cut off at 0.93, 1.09 and 1.27 Å, the gap is 1.24, 1.26 and 1.23 eV, against 1.08 without it, so 1.06 Å was taken, at the peak of a curve through those.", "With the correction, the projection is 91% Ni d at the valence top, and 76% Ni d, 12% Ti d and 10% O p at the conduction bottom. Both edges have much Ni d in them. The correction lowers all of a shell's orbitals alike, so the method is unreliable for such a gap.", "The method is poor for magnets. In our tests the gaps of Fe₂O₃, MnO and NiO lay 0.6, 1.6 and 3.3 eV under the measured ones, Cr₂O₃'s wasn't widened, and CoO's and EuO's stayed closed. Both spins have the same correction here, but Doumont, Tran and Blaha (2019) did little better on the first five with one that depends on the spin.", "Band gap in r²SCAN+U itself, by our DFT code in the ground state: 3.27 eV, direct.", "Moments within atomic spheres in PBEsol-1/2: Ni 1.59 μB (r²SCAN+U has 1.69)."], "on_the_method": {"caveats": ["With the correction, the projection is 91% Ni d at the valence top, and 76% Ni d, 12% Ti d and 10% O p at the conduction bottom. Both edges have much Ni d in them. The correction lowers all of a shell's orbitals alike, so the method is unreliable for such a gap.", "The method is poor for magnets. In our tests the gaps of Fe₂O₃, MnO and NiO lay 0.6, 1.6 and 3.3 eV under the measured ones, Cr₂O₃'s wasn't widened, and CoO's and EuO's stayed closed. Both spins have the same correction here, but Doumont, Tran and Blaha (2019) did little better on the first five with one that depends on the spin."]}}, "run_times": {"this_calculation": ["VASP, PBEsol-1/2 ground state and band-edge search, with the coarser runs that choose the correction (20 atoms, 49 k-points, spin-polarised): 39 min on 16 vCPUs (AMD EPYC)."]}}